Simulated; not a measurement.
{"what": "the N 1s, Hf 4f, Ti 2p and O 1s XPS lines at a defect", "defect": "interstitial N", "place": "2.2 Å from the electrode's outer plane at interface 1", "stack": "amorphous HfO₂ between TiN(001) electrodes", "series": ["XPS lines: Interstitials at interface 1, in a stack of amorphous HfO₂ between TiN(001) electrodes, by the element", "XPS lines: Interstitial N at the interface, for amorphous HfO₂ between electrodes, by the electrode"], "model": "The clean cell has 289 atoms and an area of 116 Å², with sides of 10.8 and 10.8 Å. It repeats the electrode and the oxide with no vacuum, so it's a shorted capacitor with two interfaces, whose outer planes of metal are 18.8 Å apart. The electrode is 5 atomic planes of rock-salt TiN(001). It has r²SCAN's lattice. The oxide has its exact formula, with no further oxygen for the electrode. So thin a glass lies partly in layers along the electrodes. The learned potential PET-MAD melted the oxide and cooled it over 19 ps to its bulk's density, with springs that kept the electrode whole and the layers from mixing. r²SCAN took the lowest of 3 such stacks, tried 14 local disturbances on it (none of the last round lowered it by over 0.06 eV), and relaxed its atoms and period. It is one model, and a real interface has many structures. A barrier comes from a straight line through the oxide's inner potentials, extended towards the metal, though in a glass they can bend. ", "method": "XPS binding energies by ΔSCF in VASP 6.6.1, with plane waves to 420 eV and PAW potentials, in the meta-GGA r²SCAN, the meta-GGA LAK and the GGA PBEsol, each self-consistent. A binding energy is the total energy with one core electron taken from one atom, less the ground state's, with the atoms held. The valence electrons relax about the hole. The hole is spherical and has no spin, and the other core electrons are frozen, so there are no multiplets, spin–orbit splittings, satellites or widths. The structures were relaxed beforehand in our DFT code's r²SCAN. The runs have the one k-point (¼, ¼, 0), 0.2 eV of Gaussian smearing and no spin. The electron goes to the Fermi level, so the cell stays neutral. The hole's periodic images are removed by this study's own model of a Gaussian charge between grounded plates, with the oxide's calculated optical permittivity. The metal's electrons screen the hole, partly on its own atom, whose gain is counted in the bands within about 1 eV of the Fermi level. Holes are made only in the metal and within about 5.5 Å of it, since in so small a cell a further one and its images can pull the oxide's conduction band down to the Fermi level. The defect has the lowest form that a search found near its site, from starts that were built by rule or proposed by learned potentials. It's named as it was built, and its bonds show what it became. Only a few of the added and near atoms have a hole. Most near ones were picked for a bond to an added atom or for the largest change of their potential in our DFT code, so they aren't typical. The Fermi level sets its charge. Its own images are removed by that model too, with the static permittivity and a charge that is fitted to the far atoms' levels. The PAW files are Hf_sv_GW, N, O and Ti_sv. Where mixing didn't settle, a run went on by direct minimisation, and any error from FEXCP is that first try's.", "known_errors": "Against measurements, this study's HSE06 values (r²SCAN's at metals) were off on average by 0.32 eV (28.4%) in 55 shifts of atoms at interfaces or defects (with the right sign in 50 of the 51 of 0.3 eV or more), 0.33 eV (12.1%) in 16 shifts between layers (with the right sign in 16 of the 16 of 0.3 eV or more) and 0.42 eV (42% of a typical shift of 1 eV) in 38 lines counted from another element's or from a metal's Fermi level. Our marks are 25% with nine right signs in ten for each of the first two groups, and 0.5 eV for the third. By those, the first misses. Without GeO₂'s values, whose miss led us to change Ge's PAW file, the first group was 0.29 eV (26.6%) off, and the first misses. 49 more measured values have no calculated one. A measured peak's assignment to a bonding is itself often inferred, and some were measured on another shell, as Ga's and Ge's 3d. Of the shifts in the first two groups, O's 12 were 0.50 eV (32.1%) off. As a test of the frozen core, HSE06's shifts between gas molecules were set against all-electron ΔSCF in PySCF: N 1s was, on average over 5 shifts, 0.07 eV (2%) off; Hf 4f was, on average over 3 shifts, 0.29 eV (21%) too large; Ti 2p was, in one shift, 0.29 eV (7%) too large; O 1s was, on average over 15 shifts, 0.02 eV (1%) off. The oxide's binding energies include this model's interface dipole, and are probably too high: against 18 measurements, such stacks' barriers for electrons in our DFT code's HSE06 were 0.8 eV off on average (25%) with oxidised interfaces and 1.3 eV (42%) with stoichiometric ones, mostly too low. In r²SCAN, in two stacks on Ru, a 4 × 4 mesh of k-points lowered the metal's line by 0.12 to 0.13 eV, which can be most of a metal atom's shift, and six of the oxide's by up to 0.06 eV (6% of a shift of 1 eV). In four stacks, twice the area moved eight of the oxide's lines by −0.07 to +0.12 eV. It raised most those whose hole draws part of an electron into the oxide, as happens where the barrier is low. ", "notes": ["With the defect, the added N290 has taken the site of O186, which has moved by 3.2 Å; 20 bonds beyond the defect's own atoms have formed or broken, so the changes include a rearrangement of the stack.", "No value is given where the hole and its periodic images pull an empty level of the oxide down to the Fermi level, and so draw electrons from the metal, which sudden photoemission need not do. That is so in r²SCAN, LAK and PBEsol for Hf245 in the clean stack, Hf204 in the clean stack and Hf162 in the clean stack.", "A hole within 3.5 Å of the metal can take much of an electron from it. Its value is then that of this well-screened state, which lies up to about 1 eV under the poorly screened one, may hold only part of the line's intensity, and doesn't count in a mean line. That is so in r²SCAN, LAK and PBEsol for Hf229 in the clean stack."], "conventions": "A shift is positive where the binding energy is higher, and counts from a layer's mean line in the clean stack: N 1s and Ti 2p from that of the electrode and Hf 4f and O 1s from that of the amorphous HfO₂. A mean line is that of the layer's regular inner atoms, with their mean initial state and the mean screening of up to three of them. In the oxide they are those 3 to 5.5 Å from the metal, which screens them more than it would a thick film, and so unevenly that this zero is uncertain by a few tenths of an eV. A shift's initial-state part is that of the core's Kohn–Sham level in the ground state, and its final-state part is the rest, which comes from how the hole is screened. Each binding energy is calculated as a difference from the same line in a gas, and put on an absolute scale by the measured N 1s at 405.56 eV in NH₃ (as given in Huang, J. Chem. Theory Comput., 20, 7990, 2024), Ti 2p₃/₂ at 465.4 eV in TiCl₄ (as given in Kahk, Faraday Discuss., 236, 364, 2022) and O 1s at 539.9 eV in H₂O (as given in Huang, J. Chem. Theory Comput., 20, 7990, 2024). A shift uses no measured value. Bader charges are our DFT code's, in r²SCAN, without the hole. Atoms keep their numbers in the clean stack. A depth counts from the plane that divides two layers, which an interface's own atoms can lie on either side of. Added atoms follow the last. A change is an atom's binding energy with the defect, less its own in the clean stack. Places in Å count from the defect's centre, with z across the layers.", "mean_lines_of_the_clean_stack": [{"line": "Ti 2p", "layer": "electrode", "inner_atoms": 13, "of_which_a_hole_counts_in_the_mean": 1, "shift_eV": "the zero", "Ti 2p₃/₂ binding energy from the Fermi level, eV": {"r²SCAN": 455.18, "LAK": 455.05, "PBEsol": 455.61}, "standard_deviation_of_their_initial_state_shifts_in_PBEsol_eV": 0.03}, {"line": "N 1s", "layer": "electrode", "inner_atoms": 13, "of_which_a_hole_counts_in_the_mean": 1, "shift_eV": "the zero", "N 1s binding energy from the Fermi level, eV": {"r²SCAN": 397.13, "LAK": 397.06, "PBEsol": 397.36}, "standard_deviation_of_their_initial_state_shifts_in_PBEsol_eV": 0.05}, {"line": "Hf 4f", "layer": "amorphous HfO₂", "inner_atoms": 13, "of_which_a_hole_counts_in_the_mean": 0, "shift_eV": "the zero", "standard_deviation_of_their_initial_state_shifts_in_PBEsol_eV": 0.35}, {"line": "O 1s", "layer": "amorphous HfO₂", "inner_atoms": 30, "of_which_a_hole_counts_in_the_mean": 3, "shift_eV": "the zero", "O 1s binding energy from the Fermi level, eV": {"r²SCAN": 531.38, "LAK": 531.43, "PBEsol": 531.34}, "standard_deviation_of_their_initial_state_shifts_in_PBEsol_eV": 0.25, "part of the line that is screening by the other layers, in the continuum model, eV": -0.3}], "the_same_atoms_in_the_clean_stack": [{"atom": "Hf229", "place": "2.3 Å into the amorphous HfO₂ from the electrode's outer plane at interface 1", "bonds_angstrom": {"O144": 1.967, "O289": 2.099, "O182": 2.099, "N121": 2.171, "O186": 2.172, "O278": 2.189}, "bader_charge": 2.61, "Hf 4f binding energy from the Fermi level, less that of gaseous HfF₄ from the vacuum, eV": {"r²SCAN": -8.81, "LAK": -8.65, "PBEsol": -8.81}, "its_gain_of_electrons_with_the_hole_in_r²SCAN": 0.54}, {"atom": "Ti129", "place": "in the electrode's outer plane at interface 1", "bonds_angstrom": {"N99": 2.062, "N111": 2.067, "N122": 2.075, "N121": 2.154, "N127": 2.214, "O186": 2.214}, "bader_charge": 1.86, "Ti 2p shift, eV": {"r²SCAN": 0.07, "LAK": 0.07, "PBEsol": 0.06}, "parts_of_PBEsol's_shift_eV": {"initial_state": 0.13, "final_state": -0.07}, "Ti 2p₃/₂ binding energy from the Fermi level, eV": {"r²SCAN": 455.25, "LAK": 455.12, "PBEsol": 455.67}}, {"atom": "O182", "place": "4.3 Å into the amorphous HfO₂ from the electrode's outer plane at interface 1", "bonds_angstrom": {"Hf275": 2.069, "Hf229": 2.099, "Hf224": 2.198}, "bond_angles_degrees": [102, 119, 122], "bader_charge": -1.38, "O 1s shift, eV": {"r²SCAN": 0.25, "LAK": 0.24, "PBEsol": 0.23}, "parts_of_PBEsol's_shift_eV": {"initial_state": 0.22, "final_state": 0.01}, "O 1s binding energy from the Fermi level, eV": {"r²SCAN": 531.62, "LAK": 531.66, "PBEsol": 531.57}, "its_gain_of_electrons_with_the_hole_in_r²SCAN": 0.01}], "with_the_defect": [{"place": "2.2 Å into the amorphous HfO₂ from the electrode's outer plane at interface 1", "new_bonds_angstrom": {"Ti129–N290": 2.11, "Hf134–O159": 2.23, "O148–Hf195": 2.22, "O153–Hf224": 2.12, "Hf161–O186": 2.65, "O186–Hf189": 2.13, "O186–Hf275": 2.19, "O207–Hf219": 2.27, "O208–Hf222": 2.64, "O223–Hf224": 2.11, "Hf229–N290": 2.12, "Hf231–O250": 2.61, "Hf234–N290": 2.09, "O240–Hf275": 2.42, "Hf243–N290": 2.14, "O255–Hf281": 2.49}, "broken_bonds_angstrom": {"Ti129–O186": 4.88, "Hf134–O191": 3.31, "Hf140–O159": 2.91, "O148–Hf224": 3.32, "O186–Hf234": 4.62, "O186–Hf243": 3.39, "Hf192–O226": 3.16, "O201–Hf224": 3.42}, "atoms_with_a_hole": [{"atom": "N290", "which": "added", "place": "2.2 Å into the amorphous HfO₂ from the electrode's outer plane at interface 1", "bonds_angstrom": {"Hf234": 2.092, "Ti129": 2.109, "Hf229": 2.116, "Hf243": 2.141}, "bader_charge": -1.74, "N 1s shift, eV": {"r²SCAN": -0.73, "LAK": -0.72, "PBEsol": -0.78}, "parts_of_PBEsol's_shift_eV": {"initial_state": -1.19, "final_state": 0.41}, "N 1s binding energy from the Fermi level, eV": {"r²SCAN": 396.4, "LAK": 396.34, "PBEsol": 396.58}, "its_gain_of_electrons_with_the_hole_in_r²SCAN": -0.01}, {"atom": "Hf229", "which": "bonded to the added N", "place": "2.6 Å into the amorphous HfO₂ from the electrode's outer plane at interface 1", "bonds_angstrom": {"O144": 2.014, "O186": 2.059, "O182": 2.115, "N290": 2.116, "O289": 2.181, "O278": 2.428, "N121": 2.5}, "bader_charge": 2.62, "Hf 4f binding energy from the Fermi level, less that of gaseous HfF₄ from the vacuum, eV": {"r²SCAN": -8.75, "LAK": -8.56, "PBEsol": -8.81}, "its_gain_of_electrons_with_the_hole_in_r²SCAN": 0.23, "change_eV": {"r²SCAN": 0.06, "LAK": 0.09, "PBEsol": 0.0}, "parts_of_PBEsol's_change_eV": {"initial_state": -0.48, "final_state": 0.48}}, {"atom": "Ti129", "which": "bonded to the added N", "place": "in the electrode's outer plane at interface 1", "bonds_angstrom": {"N122": 2.076, "N121": 2.104, "N290": 2.109, "N111": 2.115, "N99": 2.136, "N127": 2.216}, "bader_charge": 1.93, "Ti 2p shift, eV": {"r²SCAN": 0.32, "LAK": 0.35, "PBEsol": 0.24}, "parts_of_PBEsol's_shift_eV": {"initial_state": 0.26, "final_state": -0.02}, "Ti 2p₃/₂ binding energy from the Fermi level, eV": {"r²SCAN": 455.5, "LAK": 455.4, "PBEsol": 455.86}, "change_eV": {"r²SCAN": 0.25, "LAK": 0.28, "PBEsol": 0.18}, "parts_of_PBEsol's_change_eV": {"initial_state": 0.13, "final_state": 0.05}}, {"atom": "O182", "which": "3.1 Å from the defect's centre", "place": "4.3 Å into the amorphous HfO₂ from the electrode's outer plane at interface 1", "bonds_angstrom": {"Hf224": 2.006, "Hf229": 2.115, "Hf275": 2.2}, "bond_angles_degrees": [96, 113, 125], "bader_charge": -1.31, "O 1s shift, eV": {"r²SCAN": -0.93, "LAK": -0.96, "PBEsol": -0.86}, "parts_of_PBEsol's_shift_eV": {"initial_state": -0.92, "final_state": 0.06}, "O 1s binding energy from the Fermi level, eV": {"r²SCAN": 530.44, "LAK": 530.46, "PBEsol": 530.48}, "its_gain_of_electrons_with_the_hole_in_r²SCAN": 0.0, "change_eV": {"r²SCAN": -1.18, "LAK": -1.2, "PBEsol": -1.08}, "parts_of_PBEsol's_change_eV": {"initial_state": -1.14, "final_state": 0.06}}], "near_atoms_angstrom": {"N290": [0.0, 0.0, 0.0], "Hf234": [-2.01, -0.01, 0.59], "Ti129": [-0.11, 0.16, -2.1], "Hf229": [1.89, 0.86, 0.39], "Hf243": [0.39, -2.1, 0.07], "O220": [-1.23, 0.82, 2.26], "O278": [2.35, -1.46, -0.17], "O181": [-1.73, -2.21, -0.12], "N121": [1.95, 0.56, -2.09], "N127": [0.32, -2.01, -2.09], "O262": [0.13, -2.07, 2.19], "N111": [-2.18, -0.3, -2.09], "O182": [1.19, 1.88, 2.1], "N122": [-0.55, 2.19, -2.17], "O186": [2.35, -0.22, 2.09], "Hf275": [0.48, 0.1, 3.18], "O144": [1.68, 2.76, -0.21]}, "PBEsol's initial-state changes of the near atoms' lines, with no hole, eV": {"Hf234 4f": -0.54, "Ti129 2p": 0.13, "Hf229 4f": -0.48, "Hf243 4f": -0.44, "O220 1s": -0.32, "O278 1s": -0.62, "O181 1s": -0.32, "N121 1s": -0.23, "N127 1s": -0.14, "O262 1s": -0.26, "N111 1s": -0.1, "O182 1s": -1.14, "N122 1s": -0.05, "O186 1s": -1.09, "Hf275 4f": 0.03, "O144 1s": -0.62}}], "agreement_of_the_functionals_on_the_changes": {"margin": 0.1, "all methods": {"on_each_atom's_sign": {"agree": 2, "disagree": 0, "too_close_to_tell": 1}, "on_each_pair's_order": {"agree": 3, "disagree": 0}}, "LAK against r²SCAN": {"on_each_atom's_sign": {"agree": 2, "disagree": 0, "too_close_to_tell": 1}, "on_each_pair's_order": {"agree": 3, "disagree": 0}, "mean_difference": 0.0133, "mean_absolute_difference_as_percent_of_the_mean_size": 5.4, "mean_absolute_difference_in_changes_between_atoms_as_percent_of_their_mean_size": 3.5}, "PBEsol against r²SCAN": {"on_each_atom's_sign": {"agree": 2, "disagree": 0, "too_close_to_tell": 1}, "on_each_pair's_order": {"agree": 3, "disagree": 0}, "mean_difference": -0.01, "mean_absolute_difference_as_percent_of_the_mean_size": 15.4, "mean_absolute_difference_in_changes_between_atoms_as_percent_of_their_mean_size": 11.9}}, "median minutes for one hole on 32 CPUs, with each functional starting from the last one's orbitals": {"PBEsol": 14.6, "r²SCAN": 10.8, "LAK": 11.3}, "run_times": ["single points of the ground state in VASP, in PBEsol, then r²SCAN, then LAK, 2 runs (289 to 290 atoms): 1,468 to 2,788 s each on 32 vCPUs (AMD EPYC, Intel Xeon).", "single points with a core hole in VASP, in PBEsol, then r²SCAN, then LAK, 15 runs (289 to 290 atoms): 1,462 to 6,681 s each on 32 vCPUs (AMD EPYC, Intel Xeon)."]}